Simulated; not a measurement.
{"formula": "La12Co5Ge", "space_group": "Immm", "property": "Bader charges", "method": {"name": "r²SCAN, with Bader's analysis of the density", "program": "our DFT code", "known_error": "In our tests on over 100 crystals, our DFT code's and VASP's mean charges of an element differed by 0.01 e in the median, and by about 0.3 e at most, in perchlorates, where our DFT code's match a calculation with all the electrons."}, "notes": ["Sites are numbered by element in the order of the structure's list, and are given only where an element's atoms differ by 0.05 e or more.", "A Bader charge is not an oxidation state: in a salt it's usually smaller, and in an alloy it also counts how the atoms share the space.", "Our own script averages the atoms' charges, and gives any maximum of the density on a bond between two like atoms of a non-metal or metalloid to those atoms.", "Electrons between the atoms, as in an electride, count as an atom's unless the density has a maximum there.", "The remaining notes are on the crystal's structure and ground state.", "r²SCAN puts the magnetic metals Cr, Fe and Co too low in energy beside many of their compounds, so one that has been made can seem unstable, most of all where that element is among its competing phases.", "r²SCAN can give a metal moments that are too large, or that the real one lacks, and can choose the wrong order."], "caution": "The crystal's structure or ground state is in some doubt; see the notes after the results.", "structure": {"cell": {"a": 9.502, "b": 10.053, "c": 10.357}, "sites": [["La", "8l", 0, 0.1893, 0.2151], ["La", "8m", 0.3141, 0, 0.3338], ["La", "8n", 0.3038, 0.1719, 0], ["Co", "2a", 0, 0, 0], ["Co", "4g", 0, 0.3062, 0], ["Co", "4j", 0.5, 0, 0.1461], ["Ge", "2c", 0.5, 0.5, 0]], "relaxed_in": "r²SCAN", "starting_structure": "a calculated one from the Alexandria database"}, "values": {"mean_charges_e": {"La": 0.76, "Co": -1.45, "Ge": -1.88}, "charges_of_unlike_sites_e": {"La1": 0.57, "La2": 0.82, "La3": 0.89, "Co1": -1.46, "Co2": -1.4, "Co3": -1.49}, "mean_basin_volumes_Å3": {"La": 28.2, "Co": 23.3, "Ge": 39.4}}, "ground_state": {"method": "r²SCAN", "program": "our DFT code", "energy_above_hull_meV_per_atom": 67, "magnetic_order": "antiferromagnetic"}, "notes_on_the_results": {"notes": ["The remaining notes are on the crystal's structure and ground state.", "The crystal's relaxation moved far from the starting structure."]}, "run_times": {"this_property": ["Our DFT code, r²SCAN single point with Bader charges (36 atoms, 96 k-points, spin-polarised): 13 min on 16 vCPUs (Intel Xeon)."]}}